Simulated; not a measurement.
{"step": "Ir(acac)(CO)2* → Ir(CH3C(O)CC(CH3)O)(CO)2* + H*", "covered_by": "C2H5*, 8 in the cell, or 5.0 a nm²", "abbreviations": {"acac": "acetylacetonate, C5H7O2"}, "face": "Ir(111)", "about": "Part of a network of reactions for the thermal atomic layer deposition of Ir on itself. The slab was cut from the crystal at rev-vdW-DF2's lattice (a = 3.859 Å), and is 11.1 Å thick, with its lowest 67% of atoms held. In rev-vdW-DF2's tests of this slab with Cl, CO and an adatom, a finer k-mesh than the energies' moved an energy of adsorption by up to 0.02 eV (1.0%), a wider cell (where the site was the same) by 0.05 eV (2.3%), and more held layers by 0.06 eV (2.9%), where the percentages are of those energies' mean size.", "method": "Plane-wave PAW DFT in our DFT code. rev-vdW-DF2 made the structures and vibrations, from starts that learned potentials proposed, and r²SCAN+rVV10, optB88-vdW and RPBE are single points on those structures. optB88-vdW is close kin to rev-vdW-DF2, so their agreement shows little. RPBE has no dispersion, so it binds large fragments too weakly, to the slab and to each other. A star marks what is adsorbed. Energies are electronic, with no zero-point energy unless they say so. PET-MAD ran with D3 dispersion. The slab is Ir150, with its lowest 100 atoms held, in a cell of 1.61 nm² by 30 Å, with a dipole correction. Its k-mesh is 2×2 shifted for structures and 3×3 shifted for energies, which are extrapolated from a Gaussian smearing of 0.2 eV. Each energy had a search for lower electronic states. rev-vdW-DF2's also tested for a magnet, and the other methods have spin only where it found one. In a bond or a structure the slab's atoms are marked (s) and the layer's (l), and z is from the slab's highest atom under the layer alone. Atoms count as bonded within 1.22 times the sum of their covalent radii plus 0.1 Å, and hollows of different stacking aren't told apart. Wavenumbers are with the slab held still, so by the reduced mass the stretch of a bond to one of its atoms is too low, by up to about half where that atom is much the lighter. The layer is held still too, so the stretch of a heavy atom's bond to one of its light atoms can be several times too low. The layer's copies are spectators, and whatever the equation names is added to them. Every structure has that same count, which stay whole on the slab but are arranged anew, and its energy is taken against the layer alone, as its own search arranged it, which needn't be the lowest way. What is added can squeeze the spectators into the rest of a small cell, which can cost more than on a wide face at this coverage. Only a metal atom that is added, bare or in a complex, may bond to spectators, and not if one of its ligands is their like. Any other bond to one counts as another species, and so as another step. Whether such a layer would form, or last at a process's temperature, isn't tested here. Each reactant and product is at its lowest found, in a cell of its own with the whole layer. But Ir(acac)(CO)2* was sought by landing the free molecule, so a lower form may lie behind a barrier. A path may pass through such a form, and the values still count from the given one.", "the_layer_alone_in_rev-vdW-DF2": {"copies_by_their_bonds": {"C to 1 Ir": 8}}, "search": "The learned potential PET-MAD began 18 scans and 40 guesses with the bonds half made, tried tops in 112 further arrangements of the spectators, and refined the lowest. DFT tried 2 of its lowest paths, and a lower one may exist. Moves between sites, of the spectators too, are taken to be faster than the step.", "known_errors": ["Against 15 barriers of small molecules on Ru, Rh, Ir and NiAl, derived from measurements (three are those of functionals that match molecular beams, one of them RPBE), the mean absolute error was 0.41 eV (46% of the mean size) in rev-vdW-DF2, 0.50 (55%) in r²SCAN+rVV10, 0.35 (39%) in optB88-vdW and 0.16 (18%) in RPBE. On average rev-vdW-DF2 put the 7 from the gas 0.56 eV (77%) too low, the 5 splittings on the surface 0.29 eV (31%) too low and the 3 recombinations 0.28 eV (22%) too high. In rev-vdW-DF2, 29 differences between them of over 0.2 eV (0.87 on average) were 58% off, and 86% had the right sign. So rev-vdW-DF2 missed our pass mark (0.2 eV and 25%, with differences under 50% off and 85% right in sign). RPBE met it. Trends between faces are barely tested. No measured case had a halogen, a precursor or a large ligand, or was on Mo or a silicide.", "In all 26 whole reactions that were checked against tabulated enthalpies (of metal halides, carbonyls and RuO₄), all four methods put the way from the gaseous precursor to the film too far uphill, by a mean 1.6 to 1.9 eV a molecule (47% to 57% of the mean size). Their spread doesn't show this error, and how it's shared among the steps is unknown.", "That check is of clean faces. Among spectators only two values were checked, water's binding among O on Ru and CO's barrier to burning among O on Rh (with 0.44 of a layer, against the measured 0.5), and the mean absolute error was 0.18 eV (20% of the mean size) in rev-vdW-DF2, 0.33 (37%) in r²SCAN+rVV10, 0.18 (21%) in optB88-vdW and 0.27 (30%) in RPBE. These are too few for a pass.", "A lower arrangement may exist. A fragment that is no step's reactant has seldom had such a start.", "Of 161 random states and tops on covered faces, a search twice as long from another seed found one lower by over 0.1 eV for 29 (18%), by 1.12 eV at most, and only a higher one for 25. It found one for 1 of the 2 that had none.", "In 14 random cases with no spin in the narrower cells, VASP's r²SCAN+rVV10 gave the saddles' heights over their two ends within 0.008 eV of this program's on average (1.0% of their mean size), and 0.04 eV at worst."], "outcome": "The top is a saddle that was converged on DFT's forces, with a negative curvature along its mode. DFT relaxations from its two sides gave the structures before and after it. Those could stop at 0.05 eV/Å, so either may be a shelf and no true minimum. It's the highest point of a path of several stages, not all of which DFT followed.", "top_above_the_reactants_eV": {"covered": {"rev-vdW-DF2": 1.99, "r²SCAN+rVV10": 2.09, "optB88-vdW": 2.08, "RPBE": 1.87, "range": "0.22 eV, 11% of their mean size (0.10 eV without RPBE)"}, "clean": {"rev-vdW-DF2": 1.02, "r²SCAN+rVV10": 0.99, "optB88-vdW": 1.22, "RPBE": 1.53}}, "top_above_the_free_molecule_eV": {"covered": {"rev-vdW-DF2": 0.58, "r²SCAN+rVV10": 0.05, "optB88-vdW": 0.67, "RPBE": 3.6, "range": "3.55 eV, 290% of their mean size (0.62 eV without RPBE)", "signs": "agree"}, "clean": {"rev-vdW-DF2": -1.97, "r²SCAN+rVV10": -2.58, "optB88-vdW": -1.78, "RPBE": 0.57}}, "entrance": {"about": "A rough estimate of what it costs to get through the layer. PET-MAD pressed the molecule through the layer onto the slab and lifted it off in several ways, and DFT relaxed only the highest point of the lowest one or two, with the height of its centre held and springs that keep its bonds from stretching far, which can raise it. A point whose layer then moved by over 0.8 Å is passed over, so the easiest way in may be lower. It lay 2.0 Å from the slab. That is no saddle, it includes any rearranging of the layer, and the factor has no entropy. The layer moved by up to 0.6 Å in that relaxation, so a point further in may lie higher.", "above_the_free_molecule_eV": {"rev-vdW-DF2": 0.83, "r²SCAN+rVV10": 0.36, "optB88-vdW": 0.74, "RPBE": 3.7, "range": "3.34 eV, 237% of their mean size (0.47 eV without RPBE)", "signs": "agree"}, "°C": [200, 300, 400], "log10_Boltzmann_factor": {"rev-vdW-DF2": [-8.9, -7.3, -6.2], "r²SCAN+rVV10": [-3.8, -3.1, -2.7], "optB88-vdW": [-7.9, -6.5, -5.6], "RPBE": [-39.4, -32.5, -27.7], "range": [35.6, 29.4, 25.0], "range_without_RPBE": [5.1, 4.2, 3.5]}}, "rates": {"about": "By transition-state theory, at kT/h over the highest in free energy of the top and the two sides, with no tunnelling, diffusion or count of equivalent paths. Where two fragments meet, a constant is per site, and is to be multiplied by both coverages. The adsorbate's atoms vibrate harmonically on a rigid slab, with imaginary modes and those under 50 cm⁻¹ raised to that, which understates the entropy of what is loosely bound. They leave out the layer's own vibrations and the entropy of its arrangements. The products apart have no energy here, so no rise to them is counted.", "°C": [200, 300, 400], "forward": {"rev-vdW-DF2_zero_point_change_to_the_top_eV": -0.19, "rev-vdW-DF2_prefactor_over_the_top_at_300_°C_per_s": "8.6e+13", "log10_rate_constant_per_s": {"rev-vdW-DF2": [-5.3, -1.8, 0.6], "r²SCAN+rVV10": [-6.3, -2.7, -0.1], "optB88-vdW": [-6.2, -2.6, 0.0], "RPBE": [-4.0, -0.8, 1.5], "range": [2.3, 1.9, 1.6], "range_without_RPBE": [1.0, 0.9, 0.7]}}, "from_the_gas": {"about": "Of an ideal gas that is trapped at every collision, and then either leaves or takes this step, on 15 sites a nm². It assumes a free way to where the path begins, which may be a ready hole in the layer, so the real chance may be orders of magnitude lower, as by the entrance's factor.", "collisions_per_site_and_s_at_10_Pa": [4300.0, 3900.0, 3600.0], "log10_chance_per_collision_if_the_way_in_is_free": {"rev-vdW-DF2": [-10.5, -9.5, -8.8], "r²SCAN+rVV10": [-4.9, -4.9, -4.8], "optB88-vdW": [-11.4, -10.3, -9.4], "RPBE": [-42.7, -36.1, -31.4], "range": [37.8, 31.2, 26.6], "range_without_RPBE": [6.5, 5.4, 4.6]}}}, "in_rev-vdW-DF2": {"apart": {"Ir(acac)(CO)2*": "Ir to 3 Ir; C to 1 Ir (×2)"}, "along_the_path": {"before": {"eV_against_the_top_on_the_structures_mesh": -1.09, "parting_C8–H9_Å": 1.1, "bonded": "Ir to 3 Ir; C to 1 Ir (×2)"}, "top": {"eV_against_the_top_on_the_structures_mesh": 0.0, "parting_C8–H9_Å": 1.7, "bonded": "Ir to 3 Ir; C to 1 Ir (×2)"}, "after": {"eV_against_the_top_on_the_structures_mesh": -0.14, "parting_C8–H9_Å": 2.23, "bonded": "Ir to 2 Ir; C to 1 Ir (×2)"}}, "at_the_top": {"bonds_to_the_slab_Å": {"Ir1–Ir(s)": [2.62, 2.69, 2.84], "C16–Ir(s)": [1.86], "C18–Ir(s)": [2.02]}, "own_bonds_Å": {"C2–C6": 1.5, "C6–O7": 1.24, "Ir1–C8": 2.1, "C6–C8": 1.45, "Ir1–H9": 1.61, "C8–C10": 1.4, "C10–C11": 1.48, "Ir1–O15": 2.13, "C10–O15": 1.31, "C16–O17": 1.17, "Ir1–C18": 1.98, "C18–O19": 1.19}, "bader_charge_e": -0.49, "bader_charges_e": {"Ir1": 0.53, "C2": -0.0, "C6": 0.94, "O7": -1.08, "C8": -0.21, "C10": 0.67, "C11": 0.02, "O15": -1.03, "C16": 0.87, "O17": -1.1, "C18": 0.78, "O19": -1.11}, "work_function_eV": {"the_layer_alone": 4.59, "with_it": 5.0}, "wavenumbers_cm-1": "673i 30 52 61 72 82 95 106 108 113 125 146 151 166 180 217 235 253 316 329 364 411 440 444 474 478 500 536 559 590 618 696 828 942 950 993 1001 1020 1246 1298 1333 1341 1385 1407 1418 1421 1468 1597 1740 1896 2076 2948 2959 3005 3020 3044 3049", "to_the_nearest_spectators_Å": ["O15–H(l) 2.24", "H3–H(l) 2.27", "O15–H(l) 2.30"], "structure_Å": "Ir1 0.00 0.00 2.13; C2 1.69 2.01 5.00; H3 1.49 2.61 4.11; H4 1.80 2.65 5.88; H5 2.63 1.47 4.83; C6 0.60 1.00 5.27; O7 0.32 0.65 6.43; C8 -0.14 0.39 4.18; H9 -0.20 1.43 2.84; C10 -1.40 -0.21 4.27; C11 -2.20 -0.59 5.46; H12 -1.80 -1.53 5.89; H13 -3.24 -0.76 5.17; H14 -2.11 0.17 6.25; O15 -1.86 -0.46 3.07; C16 -0.03 -2.52 1.94; O17 -0.19 -3.03 2.98; C18 1.96 0.22 2.01; O19 2.91 0.21 2.73; Ir(s) -1.19 0.38 -0.18; Ir(s) 0.15 -2.03 0.15; Ir(s) 1.62 0.39 0.02; H(l) -2.59 1.52 2.31; H(l) 0.97 3.78 2.23; H(l) -3.13 -2.28 2.49"}}, "notes": ["In RPBE the reactant lies above the free molecule at this structure, so barriers and rates from that state mean little there."], "doubts": ["Some of these results are doubtful; see the notes after them."], "notes_on_the_results": {"doubts": ["Past the top the piece that leaves is bonded to the complex's own metal atom, and not yet to the slab. DFT didn't follow the rest of the way, so the barrier may be too low."]}, "run_times": ["a search for a fragment's layers with the learned potential PET-MAD (262 atoms): 10,130 s on 16 vCPUs (Intel Xeon).", "anneals by molecular dynamics, and relaxations with a learned potential, and not DFT (206 atoms): 60 s on one shared H100.", "relaxations with a learned potential, and not DFT (206 atoms): 1 s on one shared H100.", "rev-vdW-DF2 relaxation of a slab in our DFT code, 4 runs (206 atoms): 205 to 433 s each on 16 vCPUs (AMD EPYC, Intel Xeon).", "rev-vdW-DF2 single point on a slab in our DFT code, with a search for lower electronic states, 3 runs (206 to 225 atoms): 760 to 1,492 s each on 32 vCPUs (AMD EPYC, Intel Xeon).", "a search for a fragment's poses with the learned potential PET-MAD (169 atoms): 3,458 s on 16 vCPUs (AMD EPYC).", "a search for a step's saddles with the learned potential PET-MAD, 2 runs (169 to 225 atoms): 1,026 to 10,585 s each on 16 vCPUs (AMD EPYC, Intel Xeon).", "a search for a fragment's poses among spectators with the learned potential PET-MAD (225 atoms): 4,493 s on 16 vCPUs (AMD EPYC).", "rev-vdW-DF2 search for a saddle and its ends in our DFT code, with the learned potential PET-MAD choosing the steps (225 atoms): 6,624 s on 16 vCPUs (AMD EPYC).", "r²SCAN+rVV10 single point on a slab in our DFT code, with a search for lower electronic states, 2 runs (206 to 225 atoms): 361 to 407 s each on 32 vCPUs (AMD EPYC).", "optB88-vdW single point on a slab in our DFT code, with a search for lower electronic states, 2 runs (206 to 225 atoms): 168 to 325 s each on 32 vCPUs (AMD EPYC, Intel Xeon).", "RPBE single point on a slab in our DFT code, with a search for lower electronic states, 2 runs (206 to 225 atoms): 191 to 212 s each on 32 vCPUs (Intel Xeon).", "rev-vdW-DF2 single point on a slab in our DFT code, with a search for lower electronic states (206 atoms): 131 s on 16 vCPUs (AMD EPYC).", "rev-vdW-DF2 force constants of an adsorbate by finite differences in our DFT code, 4 runs (225 atoms): 1,675 to 4,437 s each on 16 vCPUs (AMD EPYC, Intel Xeon)."]}